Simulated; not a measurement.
{"formula": "KAg2ZnF5", "space_group": "Immm", "property": "effective masses", "method": {"name": "r²SCAN without spin–orbit coupling or phonons, as the bare bands' conductivity masses, averaged over each edge's carriers at 300 K", "program": "The DFT code and BoltzTraP2 26.3.1"}, "notes": ["A carrier's mass is the harmonic mean over directions.", "The distance to the next band is the least at one k-point, among the states within 0.1 eV of the edge.", "Coordinates of k are in the reciprocal axes of the conventional cell.", "The remaining notes are on the crystal's structure and ground state.", "r²SCAN puts Cu's and Ag's filled d levels too high, so such a compound's gap is typically 1 to 2 eV too narrow, and can close."], "caution": "Some of these results are doubtful; see the notes after them.", "values": {"electron_mass_mₑ": 0.51, "electron_masses_by_direction_mₑ": {"along c": 0.46, "along a": 0.54, "along b": 0.54}, "electron_density_of_states_mass_mₑ": 0.51, "effective_density_of_conduction_states_at_300_K_per_cm3": 9e+18, "conduction_bottom_at": "Γ", "distance_to_the_next_conduction_band_eV": 4.35, "hole_mass_mₑ": 4.6, "hole_masses_by_direction_mₑ": {"along b": 1.9, "along a": 12, "along c": 20}, "hole_density_of_states_mass_mₑ": 9.1, "effective_density_of_valence_states_at_300_K_per_cm3": 6.9e+20, "valence_top_at": "zone-boundary point k = (0.5, 0, 0.5)", "distance_to_the_next_valence_band_eV": 0.16}, "structure": {"cell": {"a": 3.943, "b": 5.787, "c": 11.594}, "sites": [["K", "2a", 0, 0, 0], ["Ag", "4j", 0.5, 0, 0.2835], ["Zn", "2c", 0.5, 0.5, 0], ["F", "2d", 0.5, 0, 0.5], ["F", "8l", 0, 0.2439, 0.3749]], "relaxed_in": "r²SCAN", "starting_structure": "a calculated one from the Alexandria database"}, "ground_state": {"method": "r²SCAN", "program": "dft", "energy_above_hull_meV_per_atom": 51, "magnetic_order": "none"}, "notes_on_the_results": {"notes": ["The gap of these bands, 1.90 eV, is well under HSE06's with spin–orbit coupling, 3.35, so their edges may be other states than the real ones, or have other shapes."], "on_the_method": {"known_error": "We have no test on bands as narrow as its holes', whose masses depend strongly on the functional, and whose real carriers often hop as small polarons."}}, "run_times": {"this_property": ["r²SCAN single point with band energies, 3 runs (9 atoms, 64 k-points): from 6 s (bands at 9 k-points) to 9 s (bands at 156 k-points) on 4 vCPUs, summing to 23 s.", "r²SCAN single point with band energies, 3 runs (9 atoms, 64 k-points): from 8 s (bands at 320 k-points) to 14 s (bands at 287 k-points) on 16 vCPUs (Intel Xeon), summing to 33 s.", "BoltzTraP2, band interpolation and Boltzmann transport (9 atoms, 4 bands, 489 irreducible k-points): 26 s on 4 vCPUs (AMD EPYC).", "Together these used 12 vCPU-minutes."]}}